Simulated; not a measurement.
{"formula": "C11H9BrN4S", "space_group": "Pc", "property": "band gap", "method": {"name": "HSE06, without phonons or spin–orbit coupling, but for the values that name the coupling", "program": "dft", "known_error": ""}, "notes": ["HSE06's band edges were sought on its k-mesh, at points where the ground state's bands lie at or near their edges, and where its own levels pointed to a narrower gap. So a place that symmetry doesn't fix is usually taken from those bands, and is only rough.", "Coordinates of k are in the reciprocal axes of the conventional cell."], "structure": {"cell": {"a": 3.936, "b": 13.285, "c": 10.775, "beta": 98.58}, "sites": [["C", "2a", 0, 0.0741, 0], ["C", "2a", 0.0654, 0.365, 0.5129], ["C", "2a", 0.1418, 0.401, 0.635], ["C", "2a", 0.1658, 0.2174, 0.089], ["C", "2a", 0.164, 0.2698, 0.4801], ["C", "2a", 0.203, 0.3267, 0.1098], ["C", "2a", 0.3272, 0.341, 0.7255], ["C", "2a", 0.3504, 0.21, 0.5723], ["C", "2a", 0.439, 0.2449, 0.6955], ["C", "2a", 0.6561, 0.1853, 0.7916], ["C", "2a", 0.7661, 0.0812, 0.7613], ["H", "2a", -0.0491, 0.3618, 0.1061], ["H", "2a", 0.0563, 0.4748, 0.6593], ["H", "2a", 0.1002, 0.2412, 0.3853], ["H", "2a", 0.3542, 0.34, 0.2014], ["H", "2a", 0.329, 0.3623, 0.0373], ["H", "2a", 0.3866, 0.368, 0.8209], ["H", "2a", 0.4257, 0.1358, 0.5452], ["H", "2a", 0.5871, 0.0462, 0.6868], ["H", "2a", 1.0195, 0.0826, 0.7315], ["N", "2a", 0.2009, 0.0539, 0.1051], ["N", "2a", 0.3077, 0.1451, 0.1611], ["N", "2a", 0.7619, 0.2306, 0.8967], ["N", "2a", 0.9704, 0.1765, 0.9848], ["S", "2a", 0.7763, 0.0061, 0.3916], ["Br", "2a", 0.8222, 0.4513, 0.39]], "relaxed_in": "r²SCAN+rVV10", "starting_structure": "a measured one from the Crystallography Open Database"}, "values": {"band_gap_eV": 3.34, "gap_type": "indirect, but nearly direct", "valence_top_at": "near k = (0.21, 0.5, 0)", "conduction_bottom_at": "Γ", "least_direct_gap_eV": 3.37, "least_direct_gap_at": "Γ", "band_gap_with_spin_orbit_eV": 3.34}, "ground_state": {"method": "r²SCAN+rVV10", "program": "dft", "energy_above_hull_meV_per_atom": 324, "band_gap_eV": 2.48, "magnetic_order": "none"}, "notes_on_the_results": {"notes": ["Spin–orbit coupling doesn't change the gap in r²SCAN on this structure, and so is taken not to change HSE06's."]}, "run_times": {"this_property": ["HSE06 single point with band energies (52 atoms, 20 k-points, bands at 8 k-points): 54 s on 32 vCPUs (Intel Xeon).", "r²SCAN single point, 2 runs (52 atoms): 9 s (20 k-points) and 17 s (90 k-points) on 16 vCPUs (AMD EPYC).", "r²SCAN single point with band energies, 2 runs (52 atoms, 20 k-points): 11 s (bands at 15 k-points) and 39 s (bands at 56 k-points) on 16 vCPUs.", "r²SCAN+SOC single point with band energies (52 atoms, 20 k-points, with a search for the band edges over many further k-points): 2.1 min on 16 vCPUs (AMD EPYC).", "Together these used 83 vCPU-minutes.", "Of these, the runs added for a study of the band edges with spin–orbit coupling (methods run: r²SCAN, r²SCAN+SOC) used 55 vCPU-minutes.", "A calculation may also rest on runs that weren't added for it."]}}